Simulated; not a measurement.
{"formula": "Sr2YNpS6", "space_group": "P2_1/c", "property": "magnetic ground state among collinear orders", "method": {"name": "r²SCAN+rVV10", "program": "dft", "known_error": "On compounds of Ce, Yb and the actinides in our tests, it told rightly whether a magnet has a net moment or is an antiferromagnet in 29 of 41, and gave moments to 30 of 43 that have no magnetic order."}, "notes": ["The moments are spins alone, and a site's is that within a sphere whose radius is about 0.4 of its atom's shortest bond.", "A label such as S1 counts that element's sites, in the structure's order.", "The values with spin–orbit coupling rest on a further run, with no atom moved and the spins started along c. All the others leave it out. A small change in an actinide's spin doesn't show that the coupling matters little.", "A partly filled 5f shell has several states in r²SCAN, and a calculation can end in one that is up to 0.1 eV per atom above the lowest, with another gap and another ranking of the magnetic orders.", "The moments on neptunium are the spins alone, without the orbital moment, which opposes the spin and is usually as large or larger. The real moments on neptunium, and their order, may be quite different, or they may vanish.", "r²SCAN puts the filled 5f levels of neptunium too high and the empty ones too low, so the real gap may be much wider than r²SCAN's."], "caution": "Some of these results are doubtful; see the notes after them.", "values": {"magnetic_order": "antiferromagnetic", "kind_of_order_is_decided_in_this_method": true, "net_moment_μB_per_formula_unit": 0.0, "site_moments_μB": {"Np": [2.32, -2.32], "S1": [0.07, -0.07], "S2": [0.05, -0.05], "S3": [0.07, -0.07]}, "with_spin_orbit": {"sizes_of_spin_moments_μB": {"Np": 2.13}}, "without_it_on_the_same_k_points": {"sizes_of_spin_moments_μB": {"Np": 2.32}}, "list_of_orders": [{"order": "the ground state's order (spins opposed in all of the Np–Np pairs at 6.90 Å, none at 7.10 Å, all at 7.12 Å and none at 7.38 Å)", "energy_meV_per_magnetic_atom": -3.5}, {"order": "spins opposed in none of the Np–Np pairs at 6.90 Å, half at 7.10 Å, half at 7.12 Å and none at 7.38 Å", "energy_meV_per_magnetic_atom": -0.9}, {"order": "parallel spins", "energy_meV_per_magnetic_atom": 0}, {"order": "spins opposed in none of the Np–Np pairs at 6.90 Å, half at 7.10 Å, half at 7.12 Å and all at 7.38 Å", "energy_meV_per_magnetic_atom": 0.2}]}, "structure": {"cell": {"a": 6.897, "b": 7.381, "c": 12.183, "beta": 124.72}, "sites": [["Sr", "4e", 0.2238, 0.0816, 0.7511], ["Y", "2a", 0, 0, 0], ["Np", "2d", 0.5, 0, 0.5], ["S", "4e", 0.1353, 0.188, 0.4415], ["S", "4e", 0.2565, 0.6992, 0.4405], ["S", "4e", 0.3722, 0.0359, 0.2557]], "relaxed_in": "r²SCAN+rVV10", "starting_structure": "a calculated one from the Alexandria database"}, "ground_state": {"method": "r²SCAN+rVV10", "program": "dft", "energy_above_hull_meV_per_atom": 80}, "notes_on_the_results": {"notes": ["By their coarse meshes of k-points, the list's energies can be several meV off.", "Spins are opposed in all of the Np–Np pairs at 6.90 Å and in none at 7.10 Å. The spins form alternating (1 0 −2) layers, 5.7 Å apart. With its spins parallel, the net moment is 2.00 μB per formula unit, which counts the spin outside the spheres too.", "This is the lowest state found from nine collinear starts. The list's distances and energies, per Np, are from rougher runs with fewer k-points, on the structure relaxed from parallel spins. With the full k-points, and relaxed only where that promised a gain, this state lies 3.4 meV per Np below parallel spins. Relaxing this order promised next to no gain, so its structure is the one to which the parallel start relaxed. The list leaves out further states, from +0.6 up."]}}